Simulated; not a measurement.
{"formula": "La2IrAl3", "space_group": "P6_3/mmc", "property": "electric field gradients and quadrupole couplings", "method": {"name": "r²SCAN", "program": "dft", "known_error": "These runs use the DFT code's usual PAW data, as the ground state did."}, "notes": ["The gradients are for atoms at rest. Vzz is the tensor's principal value of largest size. A coupling is the size of eQVzz/h, for the isotope's tabulated quadrupole moment Q (Stone, IAEA, INDC(NDS)-0833, 2021).", "Spin–orbit coupling is left out, which can move the gradients at and beside Ir. In our tests it moved some heavy elements' by next to nothing, and Bi's in Bi₂Se₃ by over half.", "The gradients are those of the magnetic state, whose order, uneven filling of the orbitals or slight distortion can give a site a gradient or an asymmetry that the structure's symmetry forbids. Where it makes a site's atoms differ, the largest is given. An NQR line leaves out the hyperfine field of that order, which would split it."], "caution": "Some of these results are doubtful; see the notes after them.", "values": {"sites": {"La": {"Vzz_1e21_V_per_m2": 8.53, "asymmetry": 0.0, "isotope": "139La", "quadrupole_coupling_size_MHz": 42.5, "highest_NQR_line_MHz": 9.1}, "Ir": {"Vzz_1e21_V_per_m2": 5.05, "asymmetry": 0.0, "Vzz_axis": "along c", "isotope": "191Ir", "quadrupole_coupling_size_MHz": 99.6, "highest_NQR_line_MHz": 49.8}, "Al": {"Vzz_1e21_V_per_m2": -2.21, "asymmetry": 0.26, "isotope": "27Al", "quadrupole_coupling_size_MHz": 7.82, "highest_NQR_line_MHz": 2.32}}}, "structure": {"cell": {"a": 5.814, "c": 8.687}, "sites": [["La", "4f", "1/3", "2/3", 0.0442], ["Ir", "2a", 0, 0, 0], ["Al", "6h", 0.8461, 0.6922, 0.25]], "relaxed_in": "r²SCAN", "starting_structure": "a calculated one from the Alexandria database"}, "ground_state": {"method": "r²SCAN", "program": "dft", "energy_above_hull_meV_per_atom": 20, "magnetic_order": "ferromagnetic", "kind_of_order_is_decided_in_this_method": false}, "notes_on_the_results": {"notes": ["By Löwdin's projections in the DFT code, Ir's d orbitals hold 8.03 electrons, and dxy + dx²−y² − (dxz + dyz)/2 − dz² is +0.12, with z along the axis of Vzz. These counts move charge from anions to cations, so they compare only between sites with like neighbours, and to about 0.03 electron. A positive imbalance makes Vzz more positive, but uneven p orbitals, which aren't counted, often outweigh it.", "The gradient at Ir is less sure than the known error says.", "At La and Al, a coarser mesh of k-points may change the gradient by up to a quarter, or by 0.04 × 10²¹ V/m² where it is small.", "The remaining notes are on the crystal's structure and ground state.", "The magnetic order is undecided, since the lowest states are too close to rank with confidence. DFT often gives a metal weak moments that the real one lacks, so this one's may not be real."]}, "run_times": {"this_property": ["r²SCAN single point with electric field gradients (12 atoms, 968 k-points, spin-polarised): 1.7 min on 4 vCPUs (Intel Xeon).", "r²SCAN single point with electric field gradients on a coarser k-mesh as a check (12 atoms, 486 k-points, spin-polarised): 2.8 min on 4 vCPUs (Intel Xeon).", "r²SCAN single point (12 atoms, 486 k-points, spin-polarised): 29 s on 16 vCPUs (AMD EPYC).", "Together these used 26 vCPU-minutes."]}}